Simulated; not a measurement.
{"material": "amorphous La₀.₇Zn₀.₃O₁.₃₅ on 4H-SiC", "family": "amorphous insulators on GaN and silicon carbide", "design": {"channel": "4H-SiC", "host": "La", "guest": "Zn", "share": 0.3, "nitrogen": 0}, "what": "one cell of amorphous La₀.₇Zn₀.₃O₁.₃₅", "formula": "La30Zn13O58", "method": "Quenched from the melt with the learned potential PET-MAD, which also gave the vibrations, and relaxed with its cell in r²SCAN (our DFT code). The gap with vibrations is from one snapshot, so its difference from the gap at rest is noisy. A gap is at Γ. It passes over one filled level for every 20 anions, and up to as many empty ones that are spread over fewer than ten atoms. The optical permittivity is from r²SCAN in VASP.", "check_against_measurements": {"summary": "Barriers for holes were compared with 18 photoemission values from three groups, mostly of simple oxides on GaN. A change of insulator within one group's values was 0.63 eV off, against 1.03 eV for predicting no change, but among the metal oxides alone it was hardly better than predicting no change. Barriers for electrons failed the same check (1.6 eV off, no better than no change), and oxynitrides, the interface's own dipole and the other properties are unchecked.", "properties": {"barrier for holes": {"bar": "missed, with an error in a change of 0.63 eV, where 0.5 was allowed and predicting no change gives 1.03", "least_change_taken_as_resolved": "0.65 eV"}}, "failed": {"barrier for electrons": "an error in a change of 1.63 eV, against a bar of 0.50 and 1.60 for predicting no change"}}, "known_limit": "Against 12 measured cases on GaN and SiC, ten of this method's conduction edges were within about 0.8 eV, as often high as low. MgO's was about 3 eV too low, and that of an oxide of Al and Ti 1.5 eV too high. So a change in the barrier for electrons between insulators was no better than predicting none.", "caveats": ["By our own rule, a cell is partly crystallised if its cations' strongest Bragg peak is over half a perfect crystal's. Glassy ones have 0.15 to 0.4 of it, and some lie between.", "The hybrid's gaps of these glasses can miss those of real films by about 2 eV either way. Silica's is 9.9 eV against a measured 8.9 (Afanas'ev and Stesmans, 2000), and MgO's barriers on GaN are 2.3 eV for holes and 0.1 for electrons, against a measured 1.2 and 2.8 (Supardan and colleagues, 2019)."], "quench_ps": 14.4, "partly_crystallised": false, "density_g_cm3": 5.918, "optical_permittivity_zz": 4.114, "gap_ev": {"r2scan": 3.291, "hse06": 4.32, "dielectric_dependent_pbe0": 4.993, "dielectric_dependent_pbe0_with_vibrations": 4.8}, "cations": {"La": {"anions_around": 6.233, "median_bond_angstrom": 2.461}, "Zn": {"anions_around": 3.923, "median_bond_angstrom": 1.975}}, "largest_force_left_ev_angstrom": 0.019, "structure_from_learned_potential": {"lattice_angstrom": [[11.831, 0.0, 0.0], [0.0, 11.831, 0.0], [0.0, 0.0, 11.831]], "sites_fractional": [["La", 0.782, 0.939, 0.3145], ["La", 0.8366, 0.3608, 0.5208], ["O", 0.5912, 0.9151, 0.3583], ["Zn", 0.4279, 0.2965, 0.5053], ["La", 0.6046, 0.7883, 0.5157], ["O", 0.8305, 0.8099, 0.1525], ["O", 0.6349, 0.0333, 0.7791], ["La", 0.0516, 0.4667, 0.3079], ["O", 0.8597, 0.7577, 0.8849], ["O", 0.3355, 0.6359, 0.2328], ["La", 0.4429, 0.4257, 0.0007], ["O", 0.4743, 0.2986, 0.6572], ["O", 0.084, 0.8753, 0.9116], ["Zn", 0.3362, 0.933, 0.599], ["La", 0.6239, 0.2662, 0.2813], ["La", 0.9281, 0.2228, 0.783], ["Zn", 0.093, 0.5361, 0.9456], ["Zn", 0.4797, 0.5502, 0.2658], ["O", 0.7381, 0.2218, 0.1289], ["O", 0.301, 0.8551, 0.7418], ["La", 0.6715, 0.1287, 0.9532], ["O", 0.9623, 0.3237, 0.1805], ["O", 0.2645, 0.5341, 0.9727], ["O", 0.8108, 0.5749, 0.1147], ["O", 0.596, 0.9323, 0.026], ["Zn", 0.0123, 0.7605, 0.8133], ["O", 0.2727, 0.0829, 0.6492], ["O", 0.3081, 0.2937, 0.987], ["La", 0.971, 0.7439, 0.477], ["O", 0.1403, 0.1306, 0.8779], ["La", 0.3167, 0.6641, 0.4429], ["La", 0.4395, 0.7716, 0.1146], ["O", 0.2363, 0.3412, 0.6935], ["La", 0.634, 0.3693, 0.7614], ["La", 0.6237, 0.1049, 0.5882], ["O", 0.0757, 0.6251, 0.0938], ["O", 0.3047, 0.5854, 0.6303], ["O", 0.5021, 0.7215, 0.9202], ["O", 0.0983, 0.8902, 0.1428], ["La", 0.3446, 0.2057, 0.8126], ["La", 0.3185, 0.2654, 0.2519], ["O", 0.0952, 0.6207, 0.8043], ["O", 0.516, 0.1835, 0.4321], ["O", 0.9623, 0.9418, 0.4115], ["La", 0.3055, 0.669, 0.825], ["Zn", 0.8956, 0.0621, 0.511], ["O", 0.7324, 0.4832, 0.639], ["O", 0.1965, 0.4069, 0.1845], ["O", 0.922, 0.0468, 0.1929], ["Zn", 0.3695, 0.442, 0.6816], ["La", 0.7278, 0.6016, 0.3054], ["O", 0.7757, 0.288, 0.8875], ["La", 0.7057, 0.7064, 0.0115], ["La", 0.4949, 0.9019, 0.8186], ["O", 0.7378, 0.4153, 0.3515], ["O", 0.6949, 0.5392, 0.889], ["La", 0.1125, 0.5004, 0.6188], ["O", 0.1326, 0.6064, 0.4444], ["O", 0.2445, 0.122, 0.3808], ["La", 0.8222, 0.394, 0.05], ["O", 0.3635, 0.9422, 0.1751], ["O", 0.3059, 0.8602, 0.4543], ["O", 0.2901, 0.7898, 0.9931], ["O", 0.0068, 0.1171, 0.6191], ["O", 0.4805, 0.1474, 0.198], ["O", 0.4997, 0.9447, 0.5968], ["O", 0.7733, 0.762, 0.4217], ["La", 0.1185, 0.2835, 0.035], ["Zn", 0.9342, 0.6783, 0.1628], ["La", 0.7973, 0.902, 0.7438], ["Zn", 0.48, 0.0316, 0.0884], ["O", 0.8066, 0.1608, 0.3919], ["O", 0.9889, 0.4116, 0.9391], ["O", 0.4639, 0.5087, 0.8027], ["Zn", 0.1402, 0.7655, 0.0449], ["O", 0.8546, 0.0435, 0.8813], ["O", 0.9547, 0.389, 0.6932], ["O", 0.7606, 0.9686, 0.5589], ["O", 0.3021, 0.356, 0.4336], ["O", 0.5244, 0.6331, 0.4042], ["La", 0.8625, 0.5527, 0.7653], ["La", 0.1727, 0.2226, 0.5366], ["La", 0.4209, 0.0056, 0.3588], ["Zn", 0.5805, 0.6297, 0.7998], ["O", 0.9441, 0.6071, 0.6023], ["O", 0.48, 0.3987, 0.2073], ["O", 0.7604, 0.2344, 0.6519], ["O", 0.0372, 0.3631, 0.4687], ["O", 0.9313, 0.6211, 0.317], ["O", 0.983, 0.8499, 0.6758], ["La", 0.2332, 0.9943, 0.0168], ["La", 0.1011, 0.0123, 0.2891], ["O", 0.5296, 0.2756, 0.9075], ["La", 0.9291, 0.9343, 0.0321], ["Zn", 0.2362, 0.5579, 0.1334], ["La", 0.1232, 0.9803, 0.7355], ["Zn", 0.8758, 0.197, 0.2378], ["O", 0.6398, 0.7634, 0.7216], ["O", 0.4037, 0.0456, 0.9298], ["O", 0.5835, 0.6362, 0.1584], ["O", 0.1783, 0.1369, 0.1486]]}, "structure_after_r2scan": {"lattice_angstrom": [[12.006, 0.024, -0.058], [0.024, 11.746, -0.197], [-0.058, -0.197, 11.833]], "sites_fractional": [["La", 0.7857, 0.9426, 0.3209], ["La", 0.8328, 0.3723, 0.519], ["O", 0.6011, 0.9386, 0.3812], ["Zn", 0.4283, 0.2991, 0.5083], ["La", 0.5994, 0.79, 0.5137], ["O", 0.8301, 0.8116, 0.154], ["O", 0.6414, 0.0411, 0.7776], ["La", 0.0509, 0.4622, 0.3161], ["O", 0.8557, 0.7697, 0.8877], ["O", 0.3332, 0.6236, 0.232], ["La", 0.4408, 0.4272, 0.0022], ["O", 0.4679, 0.2938, 0.662], ["O", 0.0837, 0.878, 0.9138], ["Zn", 0.3412, 0.9252, 0.6043], ["La", 0.6244, 0.2648, 0.2814], ["La", 0.923, 0.2411, 0.7815], ["Zn", 0.0898, 0.5261, 0.9343], ["Zn", 0.4833, 0.5484, 0.2633], ["O", 0.741, 0.229, 0.1299], ["O", 0.3027, 0.853, 0.7472], ["La", 0.672, 0.1351, 0.9543], ["O", 0.9672, 0.3217, 0.184], ["O", 0.2593, 0.5297, 0.9705], ["O", 0.8059, 0.5786, 0.1074], ["O", 0.6166, 0.9348, 0.0166], ["Zn", 0.0085, 0.7612, 0.8214], ["O", 0.2693, 0.0741, 0.6502], ["O", 0.3132, 0.2906, 0.9955], ["La", 0.9692, 0.7431, 0.4727], ["O", 0.1584, 0.1224, 0.8833], ["La", 0.319, 0.6457, 0.4466], ["La", 0.4264, 0.7535, 0.1136], ["O", 0.2288, 0.3384, 0.6975], ["La", 0.6321, 0.3718, 0.7617], ["La", 0.6261, 0.1035, 0.5818], ["O", 0.0706, 0.6211, 0.0842], ["O", 0.2983, 0.578, 0.633], ["O", 0.4948, 0.7247, 0.9162], ["O", 0.0988, 0.8916, 0.1455], ["La", 0.3472, 0.1993, 0.8177], ["La", 0.3253, 0.2651, 0.2528], ["O", 0.0869, 0.6189, 0.8017], ["O", 0.5148, 0.1869, 0.4307], ["O", 0.966, 0.9449, 0.4144], ["La", 0.3006, 0.6677, 0.8246], ["Zn", 0.9012, 0.0705, 0.5156], ["O", 0.7082, 0.49, 0.6282], ["O", 0.195, 0.4048, 0.1925], ["O", 0.9198, 0.0513, 0.1947], ["Zn", 0.362, 0.4354, 0.687], ["La", 0.7302, 0.6039, 0.2991], ["O", 0.771, 0.293, 0.8905], ["La", 0.7018, 0.7143, 0.0092], ["La", 0.5028, 0.9036, 0.8161], ["O", 0.7435, 0.4181, 0.3419], ["O", 0.6936, 0.5494, 0.8752], ["La", 0.1011, 0.5009, 0.6236], ["O", 0.1313, 0.6097, 0.4511], ["O", 0.251, 0.1178, 0.3811], ["La", 0.8341, 0.3949, 0.0516], ["O", 0.3798, 0.9336, 0.1723], ["O", 0.344, 0.8415, 0.4592], ["O", 0.2794, 0.782, 0.996], ["O", 0.0115, 0.1199, 0.6273], ["O", 0.4861, 0.1418, 0.1971], ["O", 0.5027, 0.9467, 0.6117], ["O", 0.7699, 0.7646, 0.4197], ["La", 0.1258, 0.2785, 0.0382], ["Zn", 0.9326, 0.6774, 0.1565], ["La", 0.8006, 0.9141, 0.7449], ["Zn", 0.4936, 0.0197, 0.0874], ["O", 0.808, 0.1638, 0.393], ["O", 0.9984, 0.3914, 0.9394], ["O", 0.4581, 0.5093, 0.8046], ["Zn", 0.131, 0.7638, 0.0446], ["O", 0.8624, 0.0511, 0.8842], ["O", 0.9348, 0.4117, 0.7024], ["O", 0.7723, 0.9773, 0.5626], ["O", 0.3041, 0.3588, 0.4367], ["O", 0.5269, 0.6336, 0.4005], ["La", 0.8324, 0.5899, 0.7343], ["La", 0.1775, 0.2181, 0.5407], ["La", 0.4221, 0.004, 0.3582], ["Zn", 0.5712, 0.6311, 0.796], ["O", 0.9224, 0.5853, 0.5632], ["O", 0.4828, 0.3942, 0.2074], ["O", 0.7581, 0.2435, 0.6476], ["O", 0.0382, 0.3566, 0.4772], ["O", 0.9342, 0.6205, 0.3078], ["O", 0.9797, 0.8341, 0.6757], ["La", 0.2415, 0.9885, 0.0186], ["La", 0.0943, 0.0218, 0.2869], ["O", 0.5289, 0.2797, 0.907], ["La", 0.9259, 0.936, 0.0327], ["Zn", 0.2258, 0.5521, 0.1307], ["La", 0.1216, 0.9799, 0.7377], ["Zn", 0.8725, 0.2036, 0.2408], ["O", 0.6483, 0.7589, 0.7191], ["O", 0.4115, 0.0416, 0.9322], ["O", 0.5797, 0.6329, 0.1525], ["O", 0.1858, 0.133, 0.151]]}, "run_times": ["r²SCAN and HSE06 on the channel's crystal in our DFT code (8 atoms): 8 s on 16 vCPUs (Intel Xeon).", "melt, quench and vibrations of the glass with PET-MAD, 6 runs (101 atoms): 1,737 to 2,288 s each on 4 vCPUs (AMD EPYC).", "r²SCAN relaxation of the glass in our DFT code, 6 runs (101 atoms): 233 to 1,755 s each on 16 vCPUs (AMD EPYC, Intel Xeon).", "levels of the glass in our DFT code, once with HSE06 and twice with dielectric-dependent PBE0, 6 runs (101 atoms): 475 to 883 s each on 16 vCPUs (AMD EPYC, Intel Xeon).", "melt and quench of the insulator on the channel with PET-MAD, 10 runs (274 atoms): 927 to 1,659 s each on 16 vCPUs (AMD EPYC, Intel Xeon).", "r²SCAN relaxation of the stack in our DFT code, 10 runs (370 atoms): 252 to 1,407 s each on 16 vCPUs (AMD EPYC, Intel Xeon)."]}